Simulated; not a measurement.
{"formula": "ZrS2", "space_group": "P-3m1", "property": "the gap in a hybrid made for molecules, with unscreened exchange at long range", "method": {"name": "a long-range corrected hybrid, starting from the crystal as relaxed in r²SCAN+rVV10", "program": "dft", "settings": {"hybrid": "CAM-B3LYP"}, "run_in": "CAM-B3LYP", "as_run": ["The DFT code calculated the crystal as relaxed in r²SCAN+rVV10, with no atom moved, in CAM-B3LYP, which has 19% exact exchange at short range and 65% at long range, with parameters fitted to molecules."], "in_general": "CAM-B3LYP (Yanai et al., 2004) and LC-ωPBE (Vydrov and Scuseria, 2006) lack a crystal's screening. Spin–orbit coupling and zero-point motion are left out. Allowing for those, in our tests CAM-B3LYP's gaps were 1 to 3 eV too wide in semiconductors and main-group oxides, and LC-ωPBE's 4 to 5, reaching 5 and 7 with partly filled d shells. CAM-B3LYP was within about 1 eV in alkali halides and alkaline-earth fluorides. The DFT code gives the levels and the moments. Our own scripts find the band edges, taking levels between the k-mesh's points from a like hybrid of shorter range."}, "notes": ["The DFT code calculated the crystal as relaxed in r²SCAN+rVV10, with no atom moved, in CAM-B3LYP, which has 19% exact exchange at short range and 65% at long range, with parameters fitted to molecules."], "structure": {"cell": {"a": 3.674, "c": 5.86}, "sites": [["Zr", "1a", 0, 0, 0], ["S", "2d", "1/3", "2/3", 0.2462]], "relaxed_in": "r²SCAN+rVV10", "starting_structure": "a calculated one from the Materials Project"}, "values": {"band_gap_by_CAM-B3LYP_in_eV": 4.34}, "notes_on_the_results": {"notes": ["Band gap (CAM-B3LYP): 4.34 eV, indirect, from a point near k = (0.06, 0.03, 0) to L. The least direct gap is 5.07 eV, at Γ. r²SCAN+rVV10's own gap is 1.16 eV, and its least direct gap is 1.80 eV. Here k is in the reciprocal axes of the conventional cell."]}, "run_times": {"this_calculation": ["CAM-B3LYP single point (3 atoms, 288 k-points): 11 s on 16 vCPUs (AMD EPYC).", "The DFT code, double-range-separated hybrid single point with band energies (3 atoms, 288 k-points, bands at 3 k-points): 18 s on 16 vCPUs (AMD EPYC).", "Together these used 7.7 vCPU-minutes."]}}